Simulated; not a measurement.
{"defect": "interstitial H", "place": "10.2 Å from the electrode's outer plane at interface 1, in the monoclinic HfO₂", "stack": "monoclinic HfO₂(010) between Mo(110) electrodes", "series": ["Interstitial H, in a stack of monoclinic HfO₂(010) between Mo(110) electrodes, by its depth", "Interstitials in the middle of the oxide, in a stack of monoclinic HfO₂(010) between Mo(110) electrodes, by the element", "Interstitial H in the middle of the oxide, for monoclinic HfO₂ between electrodes, by the electrode"], "model": "The clean cell has 243 atoms and an area of 107 Å², with sides of 10.6 and 10.2 Å. It repeats the electrode and the oxide with no vacuum, so it's a shorted capacitor with two interfaces, whose outer planes of metal are 21.0 Å apart. The electrode is 5 atomic planes of bcc Mo(110). It's strained by +2.5% and −1.0% in the plane, to fit the oxide, which has r²SCAN's lattice. The oxide has its exact formula, with no further oxygen for the electrode. From interface 1 to 2, its planes of 8 cations have 8, 16, 16, 16, 16, 16, 16 and 8 O atoms before, between and after them. The learned potential PET-MAD annealed its faces from 2200 K, with springs that kept the electrode whole and the layers from mixing. r²SCAN took the lowest of 3 such stacks, tried 14 local disturbances on it (none of the last round lowered it by over 0.06 eV), and relaxed its atoms and period. It is one model, and a real interface has many structures.", "method": "Plane-wave PAW DFT, with waves that fade out about a cutoff of 510 eV and end at 561, a shifted 2×2×1 k-mesh and 0.2 eV of Gaussian smearing, extrapolated to none. The meta-GGA r²SCAN and the screened hybrid HSE06 each relaxed all the atoms, and the meta-GGA LAK is a single point on r²SCAN's structures. Each functional's last run had a search for lower electronic states, and a free spin unless a note says otherwise. A hybrid gives the oxide the widest gap of these, and is the least suited to the metal. The learned potential PET-MAD relaxed 26 starts at this site. r²SCAN relaxed 3 of the resulting forms, and then the lowest with its ions moved as for a higher and a lower charge. HSE06 began from r²SCAN's lowest, from any near rival of another charge, and with those moves if a level lay near the Fermi level. Before r²SCAN's lowest form was chosen, another learned potential relaxed 64 distortions of the best so far, and r²SCAN relaxed 2 of the new forms that it gave. The lattice is the clean stack's. Every formation energy includes r²SCAN's step to a 4×4×1 mesh, which is +0.02 eV. The oxide's band edges are its bulk's in the same functional, lined up by the potential at its inner atoms. The cell is neutral, so any charge on the defect comes from the electrodes, whose Fermi level sets it. Every value is for this cell's 9.4 × 10¹³ defects per cm², with no correction to a lone defect. Inside the oxide that density favours smaller charges, lowers a positive defect's levels and raises a negative one's. No value has vibrations or temperature.", "known_errors": "Against 10 measured barriers for electrons, in stacks with stoichiometric interfaces, HSE06 was 1.34 eV off on average (42% of their size), mostly too low. That failed our check, as it did no better between like cases than predicting no change. Against 8 measured barriers for electrons, in stacks with oxidised interfaces, HSE06 was 0.80 eV off on average (25% of their size), mostly too low. That failed our check, as it did no better between like cases than predicting no change. A defect's shift of the barrier had the measured sign in 9 of 9 cases in HSE06, as a median over sites, though 7 of those medians were under 0.1 eV. No formation energy or size of a shift was checked. Where this model's barriers differ from a real gate's, a defect inside the oxide can take another charge there, and its energy differs by about its charge times that. In r²SCAN, doubling the cell's area (at one k-point) lowered the formation energies of charged defects inside the oxide by 0.07 to 0.21 eV in HfO₂ (four cases, averaging 3.5% of their mean size) and by 0.4 to 0.5 eV in SiO₂ (three, 23%). It moved two in amorphous Al₂O₃ by −0.1 and +0.7 eV, the second of which had rebuilt the small cell's glass, and two at an interface by up to 0.06 eV. A harder search, from other random starts, agreed within 0.02 eV in 22 of 23 sampled cases, and lowered one O vacancy in a glass by 1.4 eV (23%). Both used only PET-MAD. Further starts from another learned potential lowered 5 of 50 cases by over 0.1 eV, by a median of 0.4 eV (19%) and up to 4.8, and the method says whether this case had those. No search annealed, so a lower form can still be missed, above all in a glass.", "notes": ["Only places within 3 to 4 Å of one void were tried."], "conventions": "A formation energy exchanges atoms with H₂ molecules. Edges and peaks count from the Fermi level, and the near atoms' places from the defect, with z rising through the oxide from interface 1 to 2. The barrier runs from the Fermi level to the oxide's conduction edge, and HSE06's is for its own relaxed stack. The bands' shift fades towards a far electrode because the two are shorted. A peak is one in the density of Kohn–Sham states on the oxide's atoms near the defect, between −5 and +2.8 eV, and isn't a charge transition level. An orbital of both spins that lay wholly on those atoms would count as two states. The defect's charge state counts from the clean site, and is inferred from the count of electrons, the spin and the electrode's gain of Bader electrons, where those agree. Other charge states are given if they were found within 0.7 eV in r²SCAN, or 0.35 in HSE06. The electrode's gain is a tenth to four fifths of the charge, since the oxide's polarisation offsets part of it, and its outer layer can take part.", "formation_energy_eV": {"HSE06": 1.3, "LAK": 1.34, "r²SCAN": 1.23}, "inferred_charge_state": {"HSE06": "−1", "LAK": "−1", "r²SCAN": "−1"}, "other_charge_states_found_eV_higher": {"HSE06": {"+1": 0.29}, "LAK": {"+1": 0.37}, "r²SCAN": {"+1": 0.41}}, "electron_barrier_of_the_clean_interface_eV": {"HSE06": 1.46, "LAK": 1.26, "r²SCAN": 1.12}, "agreement_of_the_functionals": {"formation_energy": "the same sign in all, with a spread of 0.11 eV, or 9% of its mean size"}, "relaxed_structure": {"HSE06": {"bonds_angstrom": {"H244": {"Hf158": 1.97, "Hf138": 1.99}}, "largest_move_of_a_host_atom_angstrom": {"within 5 Å": 0.38, "beyond": 0.05}, "near_atoms_angstrom": {"H244": [0.0, 0.0, 0.0], "Hf158": [1.96, -0.2, 0.09], "Hf138": [-0.5, -0.15, -1.92], "O154": [-1.72, 1.03, -0.75], "O148": [0.73, -1.78, -1.02], "O170": [0.82, -1.14, 1.68], "O142": [1.36, 0.78, -1.62], "Hf160": [-0.62, -2.41, 0.52], "O178": [-0.62, 1.55, 2.06], "O174": [-1.86, -1.03, 1.65], "O144": [-1.98, -1.54, -1.0], "O166": [2.0, 1.57, 1.14], "Hf162": [-1.52, 2.59, 0.52], "Hf186": [-0.55, -0.2, 3.14], "Hf159": [-3.25, -0.16, 0.06], "O130": [-0.54, 1.55, -3.1], "O150": [-0.19, 3.45, -0.93]}}, "r²SCAN": {"bonds_angstrom": {"H244": {"Hf158": 1.96, "Hf138": 1.98}}, "largest_move_of_a_host_atom_angstrom": {"within 5 Å": 0.4, "beyond": 0.05}}}, "other_minima_without_the_electronic_search": {"HSE06": [{"eV_higher": 0.29, "bonded_to": "one O"}], "r²SCAN": [{"eV_higher": 0.41, "bonded_to": "one O"}, {"eV_higher": 0.5, "bonded_to": "one O"}, {"eV_higher": 0.54, "bonded_to": "three Hf"}]}, "electrons": {"HSE06": {"oxide_edges_nearest_the_defect_in_the_clean_stack_eV": {"valence": -4.21, "conduction": 1.47}, "those_edges_as_the_layer_of_defects_shifts_them_eV": {"valence": -3.93, "conduction": 1.75}, "peaks_that_it_adds_in_that_gap": [{"eV": -2.72, "state": "filled", "states_on_the_near_atoms": 1.8, "mostly_on": ["H244", "O154", "O148"]}], "bader_electrons_gained_by_the_electrode": -0.26, "bader_charges": {"H244": -0.53, "Hf158": 2.7, "Hf138": 2.71}, "their_changes_from_the_clean_stack": {"Hf158": -0.07, "Hf138": -0.07}, "spin_on_the_near_atoms_muB": 0.0, "shift_of_the_oxide's_bands_eV_by_distance_from_that_interface": {"4 Å": 0.1, "7 Å": 0.24, "10 Å": 0.27, "14 Å": 0.19, "17 Å": 0.09}}, "LAK": {"oxide_edges_nearest_the_defect_in_the_clean_stack_eV": {"valence": -3.53, "conduction": 1.27}, "those_edges_as_the_layer_of_defects_shifts_them_eV": {"valence": -3.25, "conduction": 1.56}, "peaks_that_it_adds_in_that_gap": [{"eV": -2.27, "state": "filled", "states_on_the_near_atoms": 1.7, "mostly_on": ["H244", "O154", "O148"]}], "bader_electrons_gained_by_the_electrode": -0.25, "bader_charges": {"H244": -0.56, "Hf158": 2.72, "Hf138": 2.72}, "their_changes_from_the_clean_stack": {"Hf158": -0.06, "Hf138": -0.06}, "spin_on_the_near_atoms_muB": 0.0, "shift_of_the_oxide's_bands_eV_by_distance_from_that_interface": {"4 Å": 0.12, "7 Å": 0.26, "10 Å": 0.28, "14 Å": 0.2, "17 Å": 0.1}}, "r²SCAN": {"oxide_edges_nearest_the_defect_in_the_clean_stack_eV": {"valence": -3.46, "conduction": 1.13}, "those_edges_as_the_layer_of_defects_shifts_them_eV": {"valence": -3.18, "conduction": 1.4}, "peaks_that_it_adds_in_that_gap": [{"eV": -2.17, "state": "filled", "states_on_the_near_atoms": 1.7, "mostly_on": ["H244", "O154", "O148"]}], "bader_electrons_gained_by_the_electrode": -0.23, "bader_charges": {"H244": -0.53, "Hf158": 2.66, "Hf138": 2.66}, "their_changes_from_the_clean_stack": {"Hf158": -0.07, "Hf138": -0.07}, "spin_on_the_near_atoms_muB": 0.0, "shift_of_the_oxide's_bands_eV_by_distance_from_that_interface": {"4 Å": 0.11, "7 Å": 0.25, "10 Å": 0.27, "14 Å": 0.19, "17 Å": 0.09}}}, "run_times": ["search of the defect's forms with the learned potential PET-MAD (244 atoms): 311 s on 16 vCPUs (AMD EPYC).", "relaxation with r²SCAN (243 atoms): 127 s on 16 vCPUs (AMD EPYC).", "single point with r²SCAN, 5 runs (243 to 244 atoms): 264 to 1,369 s each on 32 vCPUs (AMD EPYC).", "relaxation with r²SCAN, 7 runs (244 atoms): 355 to 698 s each on 32 vCPUs (AMD EPYC, Intel Xeon).", "relaxations with a learned potential, and not DFT (244 atoms): 11 s on one shared H100.", "single point with HSE06, 2 runs (243 atoms): 216 to 222 s each on one H200.", "relaxation with HSE06, 3 runs (243 to 244 atoms): 44 to 60 s each on one H100.", "single point with HSE06, 2 runs (244 atoms): 273 to 285 s each on one H100.", "single point with LAK, 3 runs (243 to 244 atoms): 887 to 1,520 s each on 32 vCPUs (AMD EPYC)."]}